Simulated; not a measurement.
{"formula": "ScMgNiRu", "space_group": "F-43m", "property": "optical response and colour of a metal", "method": {"name": "r²SCAN", "program": "dft", "known_error": "In our tests on 21 metals, its reflectance near 633 nm missed the measured one by 4 percentage points in the median, but by 19 to 28 in copper, TiN and AuAl₂, and in an earlier test by 38 in VN."}, "notes": ["The spectrum is that of independent particles, without local fields or spin–orbit coupling. The free electrons' damping isn't calculated, but taken as 0.1 eV. The transitions between bands are smeared by 0.1 eV, and their lifetimes, which would smooth peaks and dips, are left out.", "A reflectance is a flat surface's at normal incidence, and the colour is that of its mirror reflection in daylight. They and ε are means over polarisations. The film is free-standing and has that mean ε, and the sunlight is AM1.5G. The sphere is far smaller than the wavelength, and a value for a range is a mean over photon energy. The dip is the lowest clear local minimum from 390 to 750 nm, and its place is only rough.", "The lowest plasmon is taken as the first energy at which ε₁ rises through zero with an ε₂ under 2, or under 5 if that zero is sharp. The strongest peak of energy loss can lie far higher. Over 8 eV ε₁ often grazes zero, so the plasmon can be many eV wide, and another zero could have counted. Its energy hasn't been tested against measurement."], "values": {"unscreened_plasma_energy_of_free_electrons_eV": 5.52, "lowest_plasmon_eV": 12.81, "interband_onset_eV": null, "reflectance_percent": {"450 nm": 41, "550 nm": 46, "633 nm": 60, "650 nm": 60}, "permittivity_at_633_nm": {"ε1": -6.7, "ε2": 14}, "dip_in_reflectance": {"wavelength_nm": 430, "reflectance_percent": 41}, "interband_ε2": {"0.5 eV": 80, "0.75 eV": 30, "1 eV": 30, "1.25 eV": 27, "1.5 eV": 19, "2 eV": 13, "3 eV": 12, "5 eV": 7.7}, "plasmonic_quality_−ε1/ε2_at_633_nm": 0.48, "colour_CIELAB": {"L*": 76, "a*": 5, "b*": 8, "C*": 9}, "sunlight_absorbed_by_an_opaque_piece_percent": 39, "daylight_through_a_10_nm_film_percent": 35, "absorption_of_a_small_sphere_in_water_um2_per_um3": {"400 to 700 nm": 20, "700 to 1350 nm": 5.6}, "mean_interband_ε2_from_800_to_2500_nm": 32}, "structure": {"cell": {"a": 6.224}, "sites": [["Sc", "4a", 0, 0, 0], ["Mg", "4b", 0.5, 0.5, 0.5], ["Ni", "4c", 0.25, 0.25, 0.25], ["Ru", "4d", 0.75, 0.75, 0.75]], "relaxed_in": "r²SCAN", "starting_structure": "a calculated one from the Alexandria database"}, "ground_state": {"method": "r²SCAN", "program": "dft", "energy_above_hull_meV_per_atom": 102, "magnetic_order": "none"}, "notes_on_the_results": {"notes": ["The mean ε₁ first rises through zero at 2.63 eV, but with an ε₂ of 11 that is too damped to count as a plasmon. The lowest zero that is sharp, or has little loss, is the plasmon at 12.81 eV.", "Up to 8 eV, the mean ε₂ of the transitions between bands has local peaks of 84 at 0.5 eV, 15 at 3.3 eV and 15 at 4.5 eV. It is already over 1 at 0.3 eV, the lowest energy that is looked at, so no onset is given. A clear window, in which it stays under 1 just above the plasmon, is looked for only where the plasmon lies under 5 eV.", "Between 0.5 and 5 eV, a small sphere of it in water absorbs with its most prominent peak at 3.60 eV, where its cross-section for each volume is 36 μm² per μm³ and ε is −0.58 + 9.8i. By 5 eV that cross-section has risen further, to 65. The sphere's plasmon needs ε₁ near −3.5 and a small ε₂."]}, "run_times": {"this_property": ["r²SCAN single point with independent-particle optics (4 atoms, 1,024 k-points, 63 bands, k·p interpolation between the k-points): 26 s on 4 vCPUs (Intel Xeon)."]}}